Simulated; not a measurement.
{"formula": "CuAsS", "space_group": "Pnma", "property": "phonon spectrum", "method": {"name": "harmonic phonons by finite displacements in r²SCAN", "program": "The DFT code for the forces and phonopy 4.13 for the interpolation, with our own scripts for the force constants and sums", "known_error": "In our tests on crystals that r²SCAN makes metals without moments, the entropy at 298 K was typically 2% from the measured one and at worst 13% too low (13 crystals), the highest optical frequency at Γ, without any longitudinal shift, typically 4% and at worst 14% (14), and the zone's boundary wasn't tested."}, "notes": ["The force constants are from frozen waves at 10 distinct wavevectors, on a superlattice that is at least 13 Å across. The softest waves were calculated again with more k-points.", "The electrons are smeared by 0.15 eV, which weakens any anomaly that comes from the Fermi surface.", "The sums over the modes are given whether or not the crystal survives to each temperature, and leave out anharmonicity, thermal expansion and the electrons' part.", "The k-points can move a metal's low modes far: in our tests a denser mesh raised one by half in one metal, and made a large imaginary one real in another.", "An instability that the Fermi surface causes between the calculated wavevectors could be missed, as could a weak one to a uniform strain.", "The Debye temperature is that of a Debye spectrum with the same mean frequency, and can lie far from the usual one, which rests on the sound waves.", "The dispersion's lines are in the reciprocal axes of the conventional cell, and run from Γ up to the wave that doubles the primitive cell. A point with * is interpolated, which is least sure for the lowest branches, and can make a real mode imaginary.", "Wavevectors q are in the reciprocal axes of the conventional cell.", "The remaining notes are on the crystal's structure and ground state.", "r²SCAN puts Cu's and Ag's filled d levels too high, so such a compound's gap is typically 0.6 to 1.1 eV too narrow, and can close."], "caution": "Some of these results are doubtful; see the notes after them.", "values": {"has_imaginary_modes": false, "highest_frequency_cm-1": 370, "optical_frequencies_at_gamma_cm-1": [45, 63, 74, 74, 74, 80, 87, 98, 112, 118, 121, 126, 160, 165, 169, 172, 184, 215, 221, 242, 260, 260, 265, 269, 273, 273, 285, 286, 287, 335, 345, 359, 370], "frequencies_at_zone_boundary_cm-1": {"q = (1/2, 0, 0)": [28, 28, 44, 44, 70, 70, 75, 75, 76, 76, 106, 106, 109, 109, 147, 147, 170, 170, 177, 177, 218, 218, 248, 248, 266, 266, 269, 269, 279, 279, 287, 287, 341, 341, 366, 366], "q = (1/2, 0, 1/2)": [56, 56, 63, 63, 64, 64, 67, 67, 80, 80, 89, 89, 129, 129, 134, 134, 178, 178, 180, 180, 214, 214, 249, 249, 260, 260, 268, 268, 268, 268, 303, 303, 353, 353, 358, 358], "q = (0, 0, 1/2)": [57, 57, 64, 64, 67, 67, 67, 67, 77, 77, 83, 83, 123, 123, 139, 139, 177, 177, 183, 183, 214, 214, 248, 248, 260, 260, 268, 268, 270, 270, 302, 302, 353, 353, 357, 357], "q = (0, 1/2, 1/2)": [63, 63, 65, 65, 85, 85, 99, 99, 105, 105, 118, 118, 152, 152, 157, 157, 166, 166, 167, 167, 230, 230, 232, 232, 279, 279, 288, 288, 304, 304, 304, 304, 347, 347, 348, 348], "q = (1/2, 1/2, 1/2)": [70, 70, 70, 70, 93, 93, 93, 93, 108, 108, 108, 108, 154, 154, 154, 154, 166, 166, 166, 166, 231, 231, 231, 231, 283, 283, 283, 283, 304, 304, 304, 304, 348, 348, 348, 348], "q = (0, 1/2, 0)": [72, 72, 83, 83, 86, 86, 90, 90, 99, 99, 109, 109, 143, 143, 151, 151, 173, 173, 174, 174, 229, 229, 230, 230, 279, 279, 282, 282, 303, 303, 308, 308, 348, 348, 350, 350], "q = (1/2, 1/2, 0)": [80, 80, 80, 80, 88, 88, 88, 88, 105, 105, 105, 105, 146, 146, 146, 146, 173, 173, 173, 173, 229, 229, 229, 229, 280, 280, 280, 280, 306, 306, 306, 306, 349, 349, 349, 349]}, "dispersion_cm-1": {"(ζ, 0, 0)": {"ζ = 0": [0, 0, 0, 45, 63, 73, 74, 74, 80, 87, 98, 112, 118, 121, 126, 160, 165, 169, 172, 184, 215, 221, 242, 260, 260, 265, 269, 273, 273, 285, 286, 287, 335, 345, 359, 370], "ζ = 1/4*": [15, 23, 39, 39, 64, 66, 73, 75, 79, 95, 101, 102, 113, 116, 137, 155, 169, 169, 173, 182, 216, 220, 244, 254, 265, 265, 267, 272, 275, 283, 286, 287, 337, 344, 361, 369], "ζ = 1/2": [28, 28, 44, 44, 70, 70, 75, 75, 76, 76, 106, 106, 109, 109, 147, 147, 170, 170, 177, 177, 218, 218, 248, 248, 266, 266, 269, 269, 279, 279, 287, 287, 341, 341, 366, 366]}, "(0, ζ, 0)": {"ζ = 0": [0, 0, 0, 45, 63, 73, 74, 74, 80, 87, 98, 112, 118, 121, 126, 160, 165, 169, 172, 184, 215, 221, 242, 260, 260, 265, 269, 273, 273, 285, 286, 287, 335, 345, 359, 370], "ζ = 1/4*": [41, 61, 74, 77, 79, 85, 87, 89, 96, 97, 107, 115, 120, 132, 141, 157, 162, 167, 173, 177, 221, 224, 245, 248, 272, 272, 275, 281, 283, 287, 295, 297, 337, 344, 355, 362], "ζ = 1/2": [72, 72, 83, 83, 86, 86, 90, 90, 99, 99, 109, 109, 143, 143, 151, 151, 173, 173, 174, 174, 229, 229, 230, 230, 279, 279, 282, 282, 303, 303, 308, 308, 348, 348, 350, 350]}, "(0, 0, ζ)": {"ζ = 0": [0, 0, 0, 45, 63, 73, 74, 74, 80, 87, 98, 112, 118, 121, 126, 160, 165, 169, 172, 184, 215, 221, 242, 260, 260, 265, 269, 273, 273, 285, 286, 287, 335, 345, 359, 370], "ζ = 1/4*": [38, 44, 50, 60, 62, 64, 67, 73, 75, 76, 89, 105, 107, 131, 137, 154, 172, 173, 175, 185, 214, 218, 246, 254, 259, 261, 267, 272, 273, 273, 294, 299, 340, 350, 358, 366], "ζ = 1/2": [57, 57, 64, 64, 67, 67, 67, 67, 77, 77, 83, 83, 123, 123, 139, 139, 177, 177, 183, 183, 214, 214, 248, 248, 260, 260, 268, 268, 270, 270, 302, 302, 353, 353, 357, 357]}}, "density_of_states": {"bin_width_cm-1": 20, "percent_of_modes": [0, 1, 3, 11, 13, 7, 3, 7, 10, 1, 2, 6, 4, 10, 9, 3, 1, 9, 1]}, "mean_frequency_cm-1": 190, "mean_frequency_by_element_cm-1": {"Cu": 126, "As": 175, "S": 268}, "debye_temperature_of_the_mean_frequency_K": 364, "widest_gap_cm-1": 28, "branch_groups": [{"branches": 20, "range_cm-1": [0, 185], "kinetic_energy_percent": {"Cu": 54, "As": 36, "S": 10}}, {"branches": 12, "range_cm-1": [213, 309], "kinetic_energy_percent": {"S": 57, "As": 32, "Cu": 10}}, {"branches": 4, "range_cm-1": [335, 370], "kinetic_energy_percent": {"S": 77, "As": 22}}], "zero_point_energy_meV_per_atom": 35.3, "vibrational_free_energy_meV_per_atom": {"50 K": 35, "100 K": 31, "200 K": 13, "298 K": -15, "600 K": -144, "1000 K": -375}, "vibrational_entropy_J_per_K_mol_atoms": {"50 K": 3.6, "100 K": 10.9, "200 K": 23.3, "298 K": 32.1, "600 K": 48.7, "1000 K": 61.3}, "isochoric_heat_capacity_J_per_K_mol_atoms": {"50 K": 6.9, "100 K": 14.3, "200 K": 20.9, "298 K": 22.9, "600 K": 24.4, "1000 K": 24.7}, "isochoric_specific_heat_at_298_K_J_per_g_K": 0.403, "mean_on_site_force_constant_N_per_m": {"Cu": 74, "As": 166, "S": 149}, "rms_displacement_along_one_axis_at_298_K_Å": {"Cu": 0.114, "As": 0.091, "S": 0.094}, "rms_displacement_along_one_axis_at_0_K_Å": {"Cu": 0.051, "As": 0.042, "S": 0.05}, "rms_displacement_by_axis_at_298_K_Å": {"Cu": {"a": 0.108, "b": 0.12, "c": 0.115}, "As": {"a": 0.087, "b": 0.095, "c": 0.091}, "S": {"a": 0.091, "b": 0.099, "c": 0.093}}}, "measured": ["Measured: standard entropy 109 J/(mol K) (298 K, EMF with Cu+ solid electrolyte).", "Measured: standard entropy 109 J/(mol K), or 36.33 J/(K·mol of atoms) (298 K, EMF with Cu+ solid electrolyte)."], "structure": {"cell": {"a": 11.34, "b": 3.77, "c": 5.41}, "sites": [["Cu", "4c", 0.1741, 0.25, 0.0672], ["As", "4c", 0.0134, 0.25, 0.3487], ["S", "4c", 0.3318, 0.25, 0.3273]], "relaxed_in": "r²SCAN", "starting_structure": "a measured one from the Crystallography Open Database"}, "ground_state": {"method": "r²SCAN", "program": "dft", "energy_above_hull_meV_per_atom": 0, "magnetic_order": "none"}, "notes_on_the_results": {"notes": ["The zone's boundary is listed only where a wave doubles the cell. The softest mode there has 49% of its kinetic energy on As, 35% on Cu and 16% on S, and moves the atoms mostly along b.", "It's calculated as a metal, without LO–TO splitting, so if the real crystal has a gap, the top of each band of modes may be too low."]}, "run_times": {"this_property": ["r²SCAN single point, 76 runs: from 16 s (12 atoms, 512 k-points) to 4.8 min (48 atoms, 128 k-points) on 16 vCPUs (AMD EPYC), summing to 2.9 h.", "phonopy, phonon spectrum and thermal properties from given force constants (12 atoms): 3 s on 4 vCPUs (AMD EPYC).", "phonopy, phonon density of states from given force constants (12 atoms): 3 s on 4 vCPUs (AMD EPYC).", "phonopy, phonon dispersion from given force constants (12 atoms): 3 s on 4 vCPUs (AMD EPYC).", "Together these used 46 vCPU-hours."]}}